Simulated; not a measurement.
{"film": "amorphous Ga–Zn oxide (Ga:Zn = 1:2)", "defect": "one N in place of an O", "series": "N atoms in place of O in amorphous Ga–Zn oxide (Ga:Zn = 1:2), from site to site", "method": "Plane-wave PAW DFT in our DFT code, at the one k-point (¼, ¼, ¼) and at the film's own fixed lattice. r²SCAN found the structures, with the middle of a smooth cutoff at 330 eV in the searches and then at 540 eV. HSE06, DD-PBE0 and HISS are single points at those structures, at 510 eV. DD-PBE0 has 1/ε∞ = 0.302 of exact exchange, by the film's calculated ε∞, and HISS is a double range-separated hybrid. An even number of electrons was relaxed without spin, and then tested for a lower magnetic state in r²SCAN, but not in the hybrids. \"HSE06, relaxed\" is no single point, but has each structure converged again in HSE06. At each charge DFT relaxed starting structures about the site. Where a first round of those gave a form of the wanted sort, with an even number of electrons, a learned potential proposed more. The lowest form of that sort was taken, which needn't be the lowest in the cell. Where hops were searched, it then settled, step by step, into any lower minimum that it reaches with its charge kept, either over less than 0.2 eV or, if that minimum is no hop away, by a way no higher than its lowest hop. The film wasn't annealed about it. At −1 it's the ion N³⁻ at the chosen O's site, or within 2.5 Å of it. At 0 that N has one hole, and at +1 it's bonded to a neighbouring O, wherever the two then lie. A lone N with two holes, or one that is bonded to several O, wasn't searched. A single hole counts as trapped if two atoms have at least 0.45 of its spin in r²SCAN, by Hirshfeld's moments. r²SCAN tends to spread a hole, and to distort the film too little about it. It may find none where a hybrid would, and the hybrids' single points may bind one too weakly. That, or a missed form, would make the correlation energy U too low. A formation energy has the Fermi level at the same method's conduction edge, counts N from ½N₂ and O from ½O₂ at rest, and has Kumagai and Oba's correction for a charge's images. A level (q/q′) is the Fermi level at which those charges' lowest forms tie. Unless they say otherwise, levels are counted from the same method's conduction edge in the perfect cell, with its atoms at rest, so a positive one is in the band. The valence edge is that cell's highest filled level, and a level under it means that the holes would rather be in the band. Two charges' forms may lie at different places, and what is calculated from both then includes the energy of that move. The edges are from a 2×2×2 mesh through Γ. Electrons that spread over more than a quarter of the atoms are the band's, and give no value. Atoms' charges and spins, lengths and harmonic wavenumbers are r²SCAN's, the last with all but the defect's own atoms held. A free energy adds the ideal gases, those atoms' modes and an O₂'s spin states, less the chosen O's three modes for each O of the film that those atoms include or replace, and no other change in the film's vibrations or edges. To see whether the glass itself had relaxed, each of r²SCAN's forms was undone and relaxed, which can miss a gain. A form one hop away wasn't, and may include one. It's the end of a hop that was recorded, and others may end lower. In, Ga and Zn count as bonded to O, F or N within 2.65, 2.35 and 2.5 Å, and to Cl within 0.35 more. Two anions are bonded within 2.1 Å, or 2.3 with Cl. A metal's count of O leaves out an added O₂. Its bond to O is broken or made if it passes that length by 0.15 Å on both sides. Coordinates are in Å from the middle of the defect's anions, or from the O that has most of a lone hole, as are a form's distances to the chosen site and to other forms. The film's change leaves out any atom that is added or taken out, with its bonds.", "film's_making": "The film is modelled by 7 cubic, periodic and stoichiometric cells of 156 atoms, with no surface and no hydrogen of their own. A learned potential cooled each from a melt, at 30 K/ps from 1,900 to 700 K, at no pressure. Most compositions were cooled more slowly, but those like this one then tend to crystallise. 1 more of this film's cells was dropped for beginning to crystallise. r²SCAN relaxed the cells to zero pressure, though a cube keeps a shear stress of about 1 GPa, and aged them: it put a vacancy (neutral, and +2) or a proton at each O, or a hydride beside each metal atom, relaxed, undid that and relaxed again, and kept any form that was over 0.04 eV lower with no O–O or metal–metal bond. A wider search can still find lower ones. A sputtered or ALD film isn't made so, and its structure may differ.", "known_errors": "At 30 sites of ten such defects in three compositions, r²SCAN's search was repeated with up to twice the starts and other random shakes. Of their 55 forms, 51 kept their energy within 0.05 eV. The other four differed by 0.3 to 0.5 eV (20 to 35% of r²SCAN's mean gap), two each way, so a search can miss a lower form. In cells four times as large, relaxed again in r²SCAN at the lower cutoff and with no new search, 55 formation energies moved by 0.13 eV, and 39 levels by 0.12 (root mean squares; both about 9% of that gap). Those of charged added O, of two holes and of two trapped electrons moved by up to 0.5. At the same structures, 16 r²SCAN levels differed in VASP by 0.04 eV, and 47 formation energies by 0.08 (root mean squares; 3 and 6% of that gap). From each method's conduction edge, 27 two-electron levels of added O, and of N, F or Cl in an O's place, lay on average 0.60 eV higher in r²SCAN than in the RPA with G₀W₀'s edge, and 0.42 higher in HSE06 (20 and 14% of G₀W₀'s gap). DD-PBE0's and HISS's differed from the RPA's by 2 and 4% of it (root mean squares).", "lab_check": "No energy or level of this defect in an amorphous film was compared with a measurement, so those and their trends with composition are unchecked. In crystals, the enthalpies of making Zn₃N₂, GaN and InN from their metals' oxides and N₂, with O₂ given off, were compared with measured ones, at 298 K and with r²SCAN's harmonic modes. HSE06's were 8% too low (0.39 eV for each N; a root mean square), which misses our bar of 0.2 eV, DD-PBE0's 8%, r²SCAN's 6% and HISS's 3%. HSE06's changes between metals were off by 22% of the measured changes, within our bar of 50%. In crystalline ZnO, the (0/−1) level's depth under the conduction edge was compared with a measured optical threshold. HSE06's was 45% too shallow (0.95 eV), which misses our bar of 0.3 eV, r²SCAN's 72%, DD-PBE0's 30% and HISS's 27%, though a threshold can overstate a level's depth. There HSE06 puts most of the neutral form's hole on N, as is observed. The level's change between oxides is unchecked. HSE06's gap of amorphous InGaZnO₄ is 21% under measured ones, and DD-PBE0's and HISS's are 8 to 9% over.", "cell": {"atoms": "Ga24 Zn48 O84", "side_Å": 12.67, "film's_density_g/cm³": 5.14}, "site": "cell 5, site 116 (Ga2Zn), an O that was chosen at random, apart from its cell's others", "that_O_in_the_perfect_film": {"its_metals_(and_how_many_O_each_has)": "Ga at 1.86 Å (4 O), Ga at 1.88 Å (5 O), Zn at 1.96 Å (4 O)", "Bader_charge_e": -1.31, "electron's_potential_energy_over_the_mean_at_O_eV": -0.17, "atoms_within_3.5_Å_of_it_xyz": "O 0.00 0.00 0.00; Ga -0.29 0.39 -1.79; Ga -0.68 -0.03 1.75; Zn 1.83 -0.17 0.69; O 1.02 -0.36 2.53; O 0.67 -1.07 -2.54; O 0.52 2.84 -0.42; O -2.11 0.11 -2.04; O -0.15 1.95 2.33; O -1.56 -1.79 2.15; Ga 1.15 2.75 1.31; O -2.35 0.64 2.18; Zn -0.75 -3.09 0.96; O 2.32 1.34 -1.97; O 3.17 -0.94 -0.42; O 2.63 1.59 1.42; O -1.51 -2.91 -0.91; Zn -2.81 -1.54 -1.24"}, "cell's_gap_eV": {"r²SCAN": 1.56, "HSE06": 2.77, "DD-PBE0": 3.98, "HISS": 3.66, "HSE06, relaxed": 2.79}, "calculated_static_permittivity_in_the_correction": 10.6, "charges": [{"charge": "+1", "starting_structures": "33, of which 2 shared their charge with a band, or had no bond to hold it", "it_is": "N bonded to an O", "bonds": ["O–N at 1.542 Å"], "its_anions": [{"atom": "O", "its_metals_(and_how_many_O_each_has)": "Ga at 1.92 Å (4 O), Ga at 1.99 Å (4 O)", "Bader_charge_e": -0.93}, {"atom": "N", "its_metals_(and_how_many_O_each_has)": "Ga at 1.93 Å (3 O), Zn at 2.04 Å (3 O), Ga at 2.11 Å (4 O)", "Bader_charge_e": -0.89}], "from_the_chosen_site_Å": 1.66, "film's_change": {"furthest_move": "O by 0.59 Å", "move_over_0.5_Å": "1 O", "bonds_broken": "1 Ga–O and 1 Zn–O"}, "atoms_within_3.5_Å_xyz": "O 0.14 0.76 0.00; N -0.14 -0.76 0.00; Ga 1.05 1.06 1.66; Ga -0.58 -1.23 -1.82; Zn 1.64 -1.61 0.52; Ga -0.81 -1.51 1.86; Ga -1.11 2.27 -0.30; O -0.27 0.31 2.70; O 2.52 -0.04 1.54; O 2.27 -0.29 -1.96; O 0.92 -2.07 2.31; Ga 2.29 1.52 -1.77; O -0.33 -0.19 -3.37; O -2.18 2.34 1.14; Zn -2.10 1.14 2.54", "its_own_atoms'_wavenumbers_cm⁻¹": [750, 657, 535, 449, 381, 281], "formation_energy_eV": {"r²SCAN": 5.82, "HSE06": 6.04, "DD-PBE0": 6.64, "HISS": 6.68, "HSE06, relaxed": 6.04}, "of_which_the_images'_correction_in_r²SCAN_eV": 0.14, "to_add_for_a_free_energy_eV": {"against": "1 bar of N₂ and 0.2 bar of O₂", "100 °C": -0.05}}, {"charge": "0", "starting_structures": "8, of which 1 shared their charge with a band, or had no bond to hold it", "its_anions": [{"atom": "N", "its_metals_(and_how_many_O_each_has)": "Ga at 1.89 Å (3 O), Ga at 1.94 Å (4 O), Zn at 1.95 Å (3 O)", "Bader_charge_e": -1.15, "spin": 0.78}], "atoms_with_at_least_0.1_of_the_hole's_spin": [{"atom": "N", "its_metals_(and_how_many_O_each_has)": "Ga at 1.89 Å (3 O), Ga at 1.94 Å (4 O), Zn at 1.95 Å (3 O)", "Bader_charge_e": -1.15, "spin": 0.78, "is_the_defect's_own_atom": true}], "from_the_chosen_site_Å": 0.16, "film's_change": {"furthest_move": "O by 0.14 Å"}, "atoms_within_3.5_Å_xyz": "N 0.00 0.00 0.00; Ga -0.35 0.24 -1.85; Ga -0.69 -0.18 1.80; Zn 1.82 -0.23 0.66; O 0.54 2.69 -0.38; O 1.02 -0.48 2.58; O 0.65 -1.24 -2.53; O -0.14 1.83 2.37; O -2.15 -0.10 -2.14; Ga 1.16 2.61 1.36; O -2.35 0.50 2.25; O 2.35 1.20 -1.97; O -1.56 -1.93 2.17; O 2.65 1.45 1.45; O 3.18 -1.08 -0.40; Zn -0.75 -3.24 1.00", "formation_energy_eV": {"r²SCAN": 4.35, "HSE06": 4.45, "DD-PBE0": 4.46, "HISS": 4.51, "HSE06, relaxed": 4.45}}, {"charge": "−1", "starting_structures": "25", "it_is": "a nitride ion", "its_anions": [{"atom": "N", "its_metals_(and_how_many_O_each_has)": "Ga at 1.89 Å (4 O), Ga at 1.89 Å (3 O), Zn at 1.96 Å (3 O), Zn at 2.10 Å (3 O)", "Bader_charge_e": -1.61}], "from_the_chosen_site_Å": 0.24, "film's_change": {"furthest_move": "Zn by 1.12 Å", "move_over_0.5_Å": "1 Zn", "bonds_broken": "1 Zn–O"}, "atoms_within_3.5_Å_xyz": "N 0.00 0.00 0.00; Ga -0.48 0.17 1.82; Ga 0.01 0.64 -1.78; Zn 1.86 -0.13 0.61; Zn -1.82 -0.89 -0.56; O -1.86 0.29 -2.14; O 0.92 -0.88 -2.57; O 1.22 -0.18 2.63; O -1.22 -2.74 -0.80; O -1.36 -1.65 2.26; O 0.70 3.02 -0.36; Zn -0.50 -2.95 1.08; O 0.04 2.13 2.41; O -2.16 0.79 2.32; Zn 0.28 -2.75 -2.01; O 2.44 1.50 -1.91; Ga 1.34 2.88 1.36; O 3.35 -0.82 -0.39", "its_own_atoms'_wavenumbers_cm⁻¹": [768, 541, 336], "highest_filled_Kohn–Sham_level,_where_it's_over_the_valence_edge_and_lies_at_the_defect,_from_the_conduction_edge_eV": {"r²SCAN": -1.13, "HSE06": -2.15, "DD-PBE0": -3.32, "HISS": -2.95, "HSE06, relaxed": -2.17}, "formation_energy_eV": {"r²SCAN": 3.52, "HSE06": 3.23, "DD-PBE0": 2.76, "HISS": 3.05, "HSE06, relaxed": 3.22}, "of_which_the_images'_correction_in_r²SCAN_eV": 0.14, "to_add_for_a_free_energy_eV": {"against": "1 bar of N₂ and 0.2 bar of O₂", "100 °C": -0.05}}], "between_the_charges'_forms_in_r²SCAN_Å": {"+1 and 0": 1.5, "+1 and −1": 1.8, "0 and −1": 0.4}, "levels_from_the_conduction_edge_eV": {"(+1/−1)": {"r²SCAN": -1.15, "HSE06": -1.41, "DD-PBE0": -1.94, "HISS": -1.82, "HSE06, relaxed": -1.41}, "(+1/0)": {"r²SCAN": -1.47, "HSE06": -1.59, "DD-PBE0": -2.18, "HISS": -2.18, "HSE06, relaxed": -1.59}, "(0/−1)": {"r²SCAN": -0.83, "HSE06": -1.22, "DD-PBE0": -1.69, "HISS": -1.46, "HSE06, relaxed": -1.23}}, "those_levels_over_the_valence_edge_eV": {"(+1/−1)": {"r²SCAN": 0.41, "HSE06": 1.36, "DD-PBE0": 2.04, "HISS": 1.84, "HSE06, relaxed": 1.38}, "(+1/0)": {"r²SCAN": 0.09, "HSE06": 1.17, "DD-PBE0": 1.8, "HISS": 1.48, "HSE06, relaxed": 1.2}, "(0/−1)": {"r²SCAN": 0.73, "HSE06": 1.55, "DD-PBE0": 2.29, "HISS": 2.2, "HSE06, relaxed": 1.56}}, "correlation_energy_U,_the_second_electron's_level_less_the_first's_eV": {"r²SCAN": 0.63, "HSE06": 0.38, "DD-PBE0": 0.49, "HISS": 0.72, "HSE06, relaxed": 0.36}, "stablest_of_these_charges_at_the_conduction_edge,_before_any_hop": {"r²SCAN": "−1", "HSE06": "−1", "DD-PBE0": "−1", "HISS": "−1", "HSE06, relaxed": "−1"}, "those_methods_agree_on_it": true, "formation_energy_of_this_site's_bare_vacancy,_before_any_settling_elsewhere,_by_charge_eV": {"+2": {"r²SCAN": 4.73, "HSE06": 5.18, "DD-PBE0": 6.32, "HISS": 6.27, "HSE06, relaxed": 5.19}, "0": {"r²SCAN": 4.24, "HSE06": 4.11, "DD-PBE0": 4.21, "HISS": 4.53, "HSE06, relaxed": 4.11}}, "energy_of_filling_it_from_½N₂,_with_electrons_at_the_conduction_edge_eV": {"from charge 0 to −1": {"r²SCAN": -0.72, "HSE06": -0.88, "DD-PBE0": -1.45, "HISS": -1.48, "HSE06, relaxed": -0.89}, "from charge +2 to −1": {"r²SCAN": -1.21, "HSE06": -1.94, "DD-PBE0": -3.55, "HISS": -3.22, "HSE06, relaxed": -1.98}}, "note_on_the_runs": "A run of rough relaxations has up to four, with the time of all and the steps of the longest.", "run_times": ["rough r²SCAN relaxations of a search, in our DFT code, 28 runs (156 atoms): 55 to 1,036 s each on 4 vCPUs (AMD EPYC, Intel Xeon).", "relaxations with a learned potential, and not DFT, 2 runs (156 atoms): 5 to 6 s each on one shared H100.", "r²SCAN relaxation and single point, in our DFT code, 4 runs (156 atoms): 117 to 1,015 s each on 8 vCPUs (AMD EPYC, Intel Xeon).", "single points in HSE06, DD-PBE0, HISS, with the search for lower states, in our DFT code, 4 runs (156 atoms): 39 to 89 s each on one H100.", "HSE06 relaxation and single point, in our DFT code, 4 runs (156 atoms): 20 to 39 s each on one H100.", "r²SCAN force constants by finite differences, in our DFT code, 3 runs (156 atoms): 254 to 414 s each on 8 vCPUs (AMD EPYC, Intel Xeon).", "the molecule N₂ in each method, with its modes, in our DFT code (2 atoms): 148 s on 8 vCPUs (AMD EPYC).", "the molecule O₂ in each method, in our DFT code (2 atoms): 43 s on one H200.", "single points in r²SCAN, HSE06, DD-PBE0, HISS, with the search for lower states, in our DFT code (156 atoms): 116 s on one H100.", "single points in HSE06, with the search for lower states, in our DFT code (156 atoms): 42 s on one H100."]}